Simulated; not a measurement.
{"formula": "NaGaTeSe", "space_group": "Cc", "property": "orbital make-up of the electronic states", "method": {"name": "r²SCAN+rVV10, with Löwdin's projections of the states", "program": "our DFT code", "known_error": "In our tests on 61 crystals, our DFT code and VASP agreed within 0.05 eV on a centre and 1 point on a share nine times in ten, but another choice of orbitals often changes a share by 10 to 60% of itself, and typically moves a centre by 0.1 eV, or by 0.3 for an early metal's d and 0.7 for a metal's p."}, "notes": ["Our DFT code projects the states on free atoms' orbitals, made orthogonal by Löwdin's method, and our own script averages over energy, so counts and shares are approximate.", "A shell's centre is the mean energy of the middle 80% of its filled states, over all its element's atoms, and its marks are the means around their 10% and 90% points. Its count includes its share of the bonds, so a formally empty shell has one too.", "Energies are from the valence-band top, and states are counted down to −17 eV. A shell may have gaps between its marks, so its centre is a mean and needn't be a level. Weight in a distant band can pull a mark far out, and the centre too.", "The shares of the highest filled and the lowest empty state are means over any states that are degenerate with them. Those within 0.3 eV can differ, since a flatter band nearby can outweigh that state.", "The rest of the states lies in shells that aren't named, such as most elements' outer s, or in no orbital, as between the atoms. At the lowest empty state it is so large that the named shells are a poor description. Most metals' empty p shells aren't projected on, so their neighbours' counts and shares take in part of that weight.", "These states are calculated without spin–orbit coupling, which would split Se 4p and Te 5p.", "The remaining notes are on the crystal's structure and ground state.", "The gap in r²SCAN+rVV10 is typically 20 to 30% too narrow, by our tests.", "With spin–orbit coupling a gap in r²SCAN+rVV10 is usually too narrow, so it needn't be nearer the real one than the gap without."], "caution": "The crystal's structure or ground state is in some doubt; see the notes after the results.", "structure": {"cell": {"a": 9.35, "b": 10.213, "c": 6.483, "beta": 132.14}, "sites": [["Na", "4a", 0, 0.1348, 0], ["Ga", "4a", -0.006, 0.3849, 0.4156], ["Te", "4a", 0.1307, 0.1542, 0.6523], ["Se", "4a", 0.0866, 0.4079, 0.1504]], "relaxed_in": "r²SCAN+rVV10", "starting_structure": "a calculated one from the Open Quantum Materials Database"}, "values": {"filled_shells": {"Ga 4s": {"electrons_per_atom": 1.1, "centre_eV": -6.83, "lower_mark_eV": -12.4, "upper_mark_eV": -4.2}, "Ga 4p": {"electrons_per_atom": 1.8, "centre_eV": null, "lower_mark_eV": null, "upper_mark_eV": -1.4}, "Te 5s": {"electrons_per_atom": 1.7, "centre_eV": -10.36, "lower_mark_eV": -11.0, "upper_mark_eV": -6.8}, "Te 5p": {"electrons_per_atom": 4.6, "centre_eV": -1.57, "lower_mark_eV": -4.3, "upper_mark_eV": -0.5}, "Se 4p": {"electrons_per_atom": 4.7, "centre_eV": -2.11, "lower_mark_eV": -4.9, "upper_mark_eV": -0.7}}, "shares_within_0.3_eV_of_the_valence_band_top_percent": {"Te 5p": 58, "Se 4p": 36, "Ga 4p": 2, "the rest": 2}, "shares_within_0.3_eV_of_the_conduction_band_bottom_percent": {"Ga 4s": 25, "Te 5p": 15, "Se 4p": 13, "Te 5s": 12, "Ga 4p": 1, "the rest": 35}, "shares_of_the_highest_filled_state_percent": {"Te 5p": 57, "Se 4p": 40, "Ga 4p": 1, "the rest": 1}, "shares_of_the_lowest_empty_state_percent": {"Ga 4s": 23, "Te 5s": 14, "Te 5p": 11, "Se 4p": 10, "the rest": 43}}, "ground_state": {"method": "r²SCAN+rVV10", "program": "our DFT code", "energy_above_hull_meV_per_atom": 16, "magnetic_order": "none"}, "notes_on_the_results": {"notes": ["Part of Ga 4p lies far down, among the s bands, which pull its lower mark down to −11.9 eV, and can pull its centre too, which comes out at −4.74 eV, so neither is given as a value.", "The remaining notes are on the crystal's structure and ground state.", "The crystal's relaxation moved far from the starting structure."]}, "run_times": {"this_property": ["Our DFT code, r²SCAN+rVV10 single point with density of states (8 atoms, 5×5×5 k-mesh, 1,200-point k-mesh for the density of states): 84 s on 16 vCPUs (Intel Xeon)."]}}